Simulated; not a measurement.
{"formula": "Sc5Ge3", "space_group": "P6_3/mcm", "property": "surface energy and work function", "of": {"face": "(1 0 -1 1)", "termination": "half a plane of Sc, with Ge at 0.68 Å, Sc at 0.79 Å, ScGe at 1.16 Å, Sc at 1.53 Å, Ge at 1.64 Å and 2 Sc at 2.28 Å beneath it as cut"}, "method": {"name": "r²SCAN on a slab", "program": "dft", "known_error": "In our r²SCAN tests, work functions were 0.2 eV too low on average and up to 0.7 (37 faces of 16 crystals), and five elements' mean surface energies within 21% of measurement; compounds' are untested."}, "notes": ["The surface stress is rough: in our test on one face of a metal, it went from 0.8 to 1.9 N/m with the mesh and the thickness.", "The cut leaves half of one plane on each side, and a face that ends in a whole plane can have very different values.", "The cut breaks 25.0 Sc–Sc (2.95 to 3.52 Å) and 22.3 Sc–Ge (2.72 to 3.19 Å) bonds per nm², for the two new faces together.", "The slab is bare and stoichiometric. A learned potential (PET-OMat) chose its cut and starting positions, from which r²SCAN relaxed it. A reconstruction may have been missed, and no other thickness was tried."], "values": {"surface_energy_J_per_m2": 1.62, "work_function_eV": 3.34, "tensile_surface_stress_averaged_over_directions_N_per_m": 0.9, "outer_atoms_move_out_from_slab_middle_A": {"Sc": -0.3}}, "structure": {"cell": {"a": 7.936, "c": 5.902}, "sites": [["Sc", "4d", "1/3", "2/3", 0], ["Sc", "6g", 0.2412, 0, 0.25], ["Ge", "6g", 0.6072, 0, 0.25]], "relaxed_in": "r²SCAN", "starting_structure": "a calculated one from the Materials Project", "slab": {"atoms": 48, "thickness_A": 13.4, "surface_cell": {"a": 7.94, "b": 9.89, "gamma": 66.3}}}, "ground_state": {"method": "r²SCAN", "program": "dft", "energy_above_hull_meV_per_atom": 0, "magnetic_order": "none"}, "notes_on_the_results": {"notes": ["Another cut of this face gives 1.64 J/m²."]}, "run_times": {"this_property": ["The learned potential PET-OMat, first guess at the structure, which DFT may not use (16 atoms): 13 s on 4 vCPUs (AMD EPYC).", "The learned potential PET-OMat, screening and relaxations of candidate slabs, 3 runs (at most 112 atoms): from 52 s (1 face) to 2.5 min (12 faces) on 16 vCPUs, summing to 4.6 min.", "r²SCAN relaxation in a fixed cell, 5 runs (cell with vacuum): from 57 s (32 atoms, 25 k-points, 4 steps) to 13 min (48 atoms, 20 k-points, 6 steps) on 16 vCPUs, summing to 27 min.", "r²SCAN single point, 8 runs: from 7 s (16 atoms, 539 k-points) to 4.0 min (48 atoms, 42 k-points, cell with vacuum) on 16 vCPUs, summing to 13 min.", "Together these used 12 vCPU-hours.", "These runs were for 5 cuts of its faces together."]}}